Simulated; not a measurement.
{"formula": "Na2Ti(PO4)2", "space_group": "P-3", "property": "relaxed structure and formation energy", "method": {"name": "r²SCAN", "program": "dft", "known_error": "On oxides and halides in our tests, it missed measured formation enthalpies by 0.07 eV per atom and volumes by 1% on average. Its competing phases and elements may have used any of our builds. Put on one zero, their energies agreed within 0.13 meV per atom in nine of ten, but about one magnetic run in fifty ended in another state."}, "notes": ["A learned potential took the relaxation's first steps, and DFT finished it. No distortion of lower symmetry was looked for, except any that an order of spins or orbitals brings, so the crystal may be unstable against one.", "The hull is built from a list of measured and predicted phases of these elements, in the same method. Most of those were relaxed by a learned potential and then loosely by DFT, which in a few left the potential's cell as it was.", "In our tests the cohesive energies of 22 transition metals missed by 0.4 eV per atom on average, and a compound carries its elements' errors in proportion.", "A label such as O1 counts that element's sites, in the structure's order.", "The formation energy is relative to bcc Na, ω-Ti (lower in r²SCAN than its usual form), black P (measured enthalpies usually start from red P or else from white P, which lies higher) and O₂ molecules.", "Our list of phases has no other structure of this formula, so none was compared.", "In a wide-gap oxide of Ti, V, Nb, Ta, Mo or W, the gap in r²SCAN is typically 0 to 15% below the measured edge of absorption, by our tests."], "values": {"formation_energy_eV_per_atom": -2.649, "energy_above_hull_meV_per_atom": 16, "cohesive_energy_eV_per_atom": 5.44, "band_gap_eV": 3.36, "gap_is_direct": false, "least_direct_gap_eV": 3.41, "density_g_per_cm3": 2.78, "volume_Å3_per_atom": 13.02, "magnetic_order": "none", "dimensions_of_bonding": 3, "is_polar": false, "nearest_neighbours_Å": {"P–O": 1.5, "Ti–O": 1.95, "Na–O": 2.22}, "neighbours": {"Na": "7 O (1 at 2.22, 3 at 2.53 and 3 at 2.83 Å)", "Ti": "6 O at 1.95 Å [TiO₆ octahedron]", "P": "4 O (1 at 1.50 and 3 at 1.55 Å)", "O1": "1 P at 1.50 Å and 4 Na (1 at 2.22 and 3 at 2.83 Å)", "O2": "1 P at 1.55 Å, 1 Ti at 1.95 Å (P–O–Ti 138°) and 1 Na at 2.53 Å"}, "shortest_distances_of_other_pairs_Å": {"Na–P": 3.06, "Na–Na": 3.77}, "lowest_mixture_of_other_formulas": [{"formula": "NaTi2(PO4)3", "space_group": "R-3c", "share_of_atoms": 0.462, "formation_energy_eV_per_atom": -2.778, "structure_is_from": "the Materials Project"}, {"formula": "Na4P2O7", "space_group": "P2_12_12_1", "share_of_atoms": 0.333, "formation_energy_eV_per_atom": -2.422, "structure_is_from": "the Materials Project"}, {"formula": "NaTiO(PO4)", "space_group": "P2_1/c", "share_of_atoms": 0.205, "formation_energy_eV_per_atom": -2.807, "structure_is_from": "the Materials Project"}], "energy_above_that_mixture_meV_per_atom": 16}, "structure": {"cell": {"a": 4.867, "c": 8.249}, "sites": [["Na", "2d", "1/3", "2/3", 0.3473], ["Ti", "1a", 0, 0, 0], ["P", "2d", "1/3", "2/3", 0.7985], ["O", "2d", "1/3", "2/3", 0.6163], ["O", "6g", 0.0557, 0.3495, 0.862]], "relaxed_in": "r²SCAN", "before_relaxation": {"source": "a calculated one, made by putting other elements into a structure from the Materials Project or the Crystallography Open Database and relaxing it with the learned potential PET-OMat", "space_group": "P-3", "cell": {"a": 4.959, "c": 8.289}, "sites": [["Na", "2d", "1/3", "2/3", 0.3447], ["Ti", "1a", 0, 0, 0], ["P", "2d", "1/3", "2/3", 0.7974], ["O", "2d", "1/3", "2/3", 0.6147], ["O", "6g", 0.0642, 0.3491, 0.8612]]}}, "notes_on_the_results": {"notes": ["Through its 7 O, Na shares edges with 3 Na and 3 P, and corners with 6 Na, 3 Ti and 1 P. Through its 6 O, Ti shares corners with 6 Na and 6 P. Through its 4 O, P shares edges with 3 Na, and corners with 1 Na and 3 Ti.", "No moments survive from a start with parallel spins.", "The band gap is indirect, from a point near k = (0.33, 0.33, 0.13) to L. The least direct gap lies at L. Here k is in the reciprocal axes of the conventional cell."]}, "run_times": {"relaxation_and_ground_state": ["The learned potential PET-MAD, first guess at the structure, which DFT may not use (13 atoms): 24 s on 4 vCPUs (Intel Xeon).", "r²SCAN single point, 2 runs (13 atoms): 14 s (75 k-points, spin-polarised) and 18 s (288 k-points) on 4 vCPUs (Intel Xeon).", "r²SCAN relaxation (13 atoms, 75 k-points, 5 steps): 7 s on 4 vCPUs (Intel Xeon).", "r²SCAN single point with band energies (13 atoms, 75 k-points, bands at 96 k-points): 15 s on 16 vCPUs (Intel Xeon).", "r²SCAN single point with band energies, 2 runs (13 atoms, 75 k-points): 16 s (bands at 82 k-points) and 18 s (bands at 42 k-points) on 4 vCPUs (Intel Xeon).", "Together these used 10 vCPU-minutes."]}}